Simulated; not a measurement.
{"property": "capture of carriers at a defect's level", "host": "α-Al₂O₃", "formula": "Al2O3", "space_group": "R-3c", "defect": "C on a site of Al next to a vacancy of O", "symbol": "C_Al–v_O", "level": "(+1/0)", "method": "Every value is calculated by DFT, and not measured, in our plane-wave PAW DFT code. Each is under its method's name: the screened hybrid HSE06; DD-r²SCAN, which is r²SCAN with a share of 1/ε∞ = 0.322 of unscreened exact exchange; the middle-range hybrid HISS; or plain r²SCAN, whose gap is too narrow. The cell has 190 sites, on r²SCAN's lattice, with one mean-value k-point and smooth cutoffs centred on 510 eV (HSE06 and HISS) and 540 eV (DD-r²SCAN and r²SCAN). Each charge's start came from a search of many sites, shapes and spins in r²SCAN and HSE06, on an earlier build. HSE06 relaxed those starts. To find two states that a downhill path joins, one charge's structure is then given the other charge and relaxed. Each method relaxed both states at those spins, and followed each along the line through the minima, with closed shells kept unpolarised. Lower electronic states were searched for at both minima's structures, and not at the other points. The points take a looser SCF tolerance than the default, which moved a test's energy by under 0.2 meV. Where the carrier leaves its orbital on the defect, the difference of the two curves is extended as a straight line. Levels have Kumagai and Oba's correction (Phys. Rev. B 89, 195205), and count from that method's own band edges. The ions beyond the cell are added, as a second vibration that a point charge displaces, to the relaxation energies, Huang–Rhys factors, light, barriers and cross-sections. Cross-sections follow Alkauskas, Yan and Van de Walle (Phys. Rev. B 90, 075202), on each method's anharmonic curves. All take HSE06's electron–phonon coupling with the bands within 26 meV of the edge, uncorrected for the cell's charge, and a point charge's Sommerfeld factor at HSE06's harmonic mean mass. That analysis is by our own code. There is no spin–orbit coupling, dispersion term, vibrational entropy or narrowing of the gap by vibrations.", "lab_check": {"result": "This kind missed most of the marks that were set before it was compared with measurements. Only its levels passed. The figures are HSE06's, mostly for Si, Ge and GaN, and no gate oxide or silicon nitride was checked.", "levels": "Passed in HSE06 and DD-r²SCAN, and missed in the other two. 55 of 57 were found, and missed by 0.13 eV on average (10% of the gap), and by up to 0.67. DD-r²SCAN's missed by 0.13, HISS's by 0.18 and r²SCAN's by 0.28. Differences within a host missed by 0.14 eV, which is 90% of their mean size, though those over 0.2 eV had the right sign in 93% of pairs. The only three in oxides (Ga₂O₃ and ZnO) were all about 0.4 eV too shallow (34 to 71% of their depth). HSE06's gaps of GaN and AlN are 8% too narrow, and the other hybrids' 5 to 16% too wide. Oxides' gaps may be further off.", "relaxation_energies": "Missed. 20 were too large by 0.17 eV on average (53% of the measured mean), as an offset and not a factor, and the other hybrids' were larger still. In GaN about 0.07 eV of that comes from how the measured ones are defined. Changes within a host were good to 28%, and those over 0.1 eV had the right sign in 96% of pairs. Ten phonon energies were 37% too low, largely as they leave out the ions beyond the cell.", "light": "Missed. All 16 energies were too low, by 0.45 eV on average (17%; DD-r²SCAN's missed by 12% and HISS's by 11%) and by up to 1.3 in ZnO, though changes over 0.2 eV within a host all had the right sign. Ten widths in GaN were within 11% on average, but their order was unreliable.", "cross_sections": "Missed badly. 30 of 44 got a value. The 16 that release under three times their relaxation energy were off by a median factor of 10, and by up to 10⁵. The other 14 were off by a median factor of about 6,000, and by up to 10¹⁰ or more, nearly all too low, as were all 7 at attractive centres.", "barriers": "Missed. The cross-sections' own had a value for only 11, which missed by 0.02 eV on average, or as much as their size. Of the 16 classical barriers on the curves, 8 were under 0.1 eV, and the rest were 0.12 to 2.3 eV. So a high barrier or a small cross-section here doesn't show that the real capture is slow."}, "known_error": "A random sample, of 69 levels of 25 defects, was repeated in HSE06 in a cell about twice as large, at one k-point. In gaps over 2 eV the levels moved by 0.3% of the gap on average, the relaxation energies by 1.5% of their mean and the barriers by 5% of theirs. In narrower gaps those were 1.3%, 7% and 27%, the last mostly in a few cases. Cross-sections typically moved under twofold, but at worst by over 10⁵ (in Ge). By the later, fuller set of those repeats, about one in nine distances between the minima, and one in seven Huang–Rhys factors, moved by 10% or more. Searching 26 crossings in all coordinates changed their barriers by about 20% of their mean, and lowered 5 by over 0.1 eV. In a small cell, VASP's HSE06 repeated 172 sums of the two relaxation energies to 0.3% of their mean in the wider gaps, and to 0.5% in the narrower. In one more it ended in another electronic state, and was 55% higher. A barrier that rests on an extended curve is rough. Searching 61 defects again, with three times the random moves, found a lower state at 7 of their 183 stable charges (4%).", "definitions": "Q is the mass-weighted distance along the straight line from the higher charge's minimum (x = 0) to the lower's (x = 1). A charge's relaxation energy is its energy at the other's structure above its own minimum. Its phonon energy is from the cell's curvature along Q about that minimum, and its Huang–Rhys factor counts the phonons in its relaxation. A barrier on the curves is the least classical energy at which the two states meet, with the carrier at its band's edge. Tunnelling or a crossing off the line can make a real activation energy far lower, and a repulsive centre's field adds to it. Marcus's is (released − λ)²/4λ, for the mean relaxation energy λ, where the two are within twofold. A capture is inverted if it releases more than the final charge's relaxation energy. Light's energies are vertical ones, between the level and that band's edge. They're given where they lie in the gap and both charges keep the carrier on the defect, and don't show that it glows. A width is at half height, for a Gaussian. It takes one vibration along the line for all those in the cell, and so is narrower than they would give wherever soft and stiff ones both take part. A cross-section is for direct capture by many phonons alone, into one final structure, and is the coefficient over √(3kT/m), with the density-of-states mass. It leaves out capture through excited or hydrogen-like states, other vibrations, Auger capture and light, so a real one can be far larger. The carrier is taken to be in its band, though many oxides trap holes by themselves. A host's atom between the sites, with an empty site beside it, has sometimes just swung aside by about 1 Å, with its bonds whole. A small v is a vacancy.", "notes_with_values_in_HSE06_unless_they_name_another_method": ["Some of these results are doubtful; see the notes after them."], "band_gap_eV": {"HSE06": 8.11, "DD-r²SCAN": 10.15, "HISS": 9.45, "r²SCAN": 7.15}, "level_above_valence_band_eV": {"HSE06": 4.79, "DD-r²SCAN": 5.75, "HISS": 5.42, "r²SCAN": 3.82}, "distance_between_the_minima_u½Å": {"HSE06": 1.45, "DD-r²SCAN": 1.49, "HISS": 1.47, "r²SCAN": 1.44}, "longest_move_of_an_atom_Å": {"HSE06": 0.15, "DD-r²SCAN": 0.16, "HISS": 0.16, "r²SCAN": 0.16}, "part_of_each_relaxation_energy_from_ions_beyond_the_cell_eV": 0.39, "states": [{"charge": 1, "net_spin_μB": 0, "structure_in_HSE06": "One C lies 0.89 Å from a 6-fold site of Al, with 2 O at 1.32 to 1.33 Å. A 4-fold site of O is empty, 1.63 Å from the C.", "relaxation_energy_eV": {"HSE06": 1.66, "DD-r²SCAN": 1.78, "HISS": 1.77, "r²SCAN": 1.61}, "phonon_energy_meV": {"HSE06": 76, "DD-r²SCAN": 79, "HISS": 79, "r²SCAN": 77}, "Huang_Rhys_factor": {"HSE06": 20.0, "DD-r²SCAN": 21.0, "HISS": 21.0, "r²SCAN": 20.0}}, {"charge": 0, "net_spin_μB": 1, "structure_in_HSE06": "One C lies 0.94 Å from a 6-fold site of Al, with 2 O at 1.47 Å. A 4-fold site of O is empty, 1.54 Å from the C.", "relaxation_energy_eV": {"HSE06": 1.57, "DD-r²SCAN": 1.69, "HISS": 1.67, "r²SCAN": 1.57}, "phonon_energy_meV": {"HSE06": 66, "DD-r²SCAN": 67, "HISS": 68, "r²SCAN": 66}, "Huang_Rhys_factor": {"HSE06": 21.0, "DD-r²SCAN": 23.0, "HISS": 22.0, "r²SCAN": 21.0}}], "electron_capture": {"reaction": "C_Al–v_O(+1) + e⁻ → C_Al–v_O(0)", "centre": "attractive", "energy_released_eV": {"HSE06": 3.32, "DD-r²SCAN": 4.4, "HISS": 4.02, "r²SCAN": 3.33}, "barrier_rests_on_an_extended_curve_in": "HSE06, DD-r²SCAN, HISS and r²SCAN", "Marcus's_barrier_eV": {"HSE06": 0.45, "DD-r²SCAN": 1.03, "HISS": 0.77, "r²SCAN": 0.48}, "emitted_light_eV": {"HSE06": 1.75, "DD-r²SCAN": 2.72, "HISS": 2.35, "r²SCAN": 1.76}, "its_width_at_0_K_eV": {"HSE06": 0.82, "DD-r²SCAN": 0.85, "HISS": 0.85, "r²SCAN": 0.82}, "absorbed_light_that_frees_the_carrier_eV": {"HSE06": 4.98, "DD-r²SCAN": 6.19, "HISS": 5.79, "r²SCAN": 4.94}, "doubts_on_the_cross_section": "With the coupling at C_Al–v_O(+1) instead, HSE06 gives 7.8e-20 cm². An attractive centre often captures much faster through its hydrogen-like states.", "direct_multiphonon_cross_section_at_300_K_cm²": {"HSE06": 2.7e-18, "DD-r²SCAN": 3.2e-22, "HISS": 1.7e-20, "r²SCAN": 2.5e-18}, "its_range_among_the_hybrids_in_decades": 3.9, "in_HSE06": {"coupling_eV_per_u½Å": 0.029, "coupling_taken_at": "C_Al–v_O(0)", "Sommerfeld_factor_at_300_K": 10.0, "coefficient_at_300_K_cm³_per_s": 5.2e-11, "cross_section_cm²": {"150 K": 3.7e-18, "450 K": 3.9e-18}, "its_activation_energy_near_300_K_eV": 0.01}}, "hole_capture": {"reaction": "C_Al–v_O(0) + h⁺ → C_Al–v_O(+1)", "centre": "neutral", "energy_released_eV": {"HSE06": 4.79, "DD-r²SCAN": 5.75, "HISS": 5.42, "r²SCAN": 3.82}, "barrier_on_the_curves_eV": {"DD-r²SCAN": "over 2.5"}, "Marcus's_barrier_eV": {"HSE06": 1.56, "DD-r²SCAN": 2.32, "HISS": 1.99, "r²SCAN": 0.79}, "emitted_light_eV": {"HSE06": 3.14, "DD-r²SCAN": 3.96, "HISS": 3.65, "r²SCAN": 2.21}, "its_width_at_0_K_eV": {"HSE06": 0.84, "DD-r²SCAN": 0.87, "HISS": 0.87, "r²SCAN": 0.81}, "absorbed_light_that_frees_the_carrier_eV": {"HSE06": 6.37, "DD-r²SCAN": 7.43, "HISS": 7.1, "r²SCAN": 5.39}, "doubts_on_the_cross_section": "The coupling along the line is very weak, as it is where symmetry forbids it, so other vibrations, or a band just past the edge, may carry the capture.", "direct_multiphonon_cross_section_at_300_K_cm²": {"HSE06": "under 1e-24", "DD-r²SCAN": "under 1e-24", "HISS": "under 1e-24", "r²SCAN": 1.7e-23}, "in_HSE06": {"coupling_eV_per_u½Å": 0.002, "coupling_taken_at": "C_Al–v_O(+1)", "Sommerfeld_factor_at_300_K": 1.0}}, "agreement_between_methods": {"the_level_lies": {"in the gap's upper half": "HSE06, DD-r²SCAN, HISS and r²SCAN"}, "the_lower_barrier_on_the_curves_is": {"the electron's": "HSE06, DD-r²SCAN, HISS and r²SCAN"}, "the_electron's_capture_is": {"inverted": "HSE06, DD-r²SCAN, HISS and r²SCAN"}, "the_hole's_capture_is": {"inverted": "HSE06, DD-r²SCAN, HISS and r²SCAN"}, "range_of_λ_among_the_hybrids_as_percent_of_its_mean": 7}, "atoms_in_HSE06": {"orbital_that_takes_the_carrier": "By Löwdin's projections at x = 0.5 and one k-point, which can make like atoms differ, it has 71% on C1 (mostly p), 8% on O1 (mostly p) and 8% on O2 (mostly p), and 0% on the half of the atoms that is furthest from the defect.", "bonds_and_near_distances_that_change_most_Å_from_+1_to_0": ["Al4–O1 2.298 → 2.102", "Al6–O1 2.248 → 2.081", "Al1–C1 2.976 → 2.820", "O1–C1 1.319 → 1.467", "Al5–O2 2.251 → 2.110", "O2–C1 1.333 → 1.472", "Al3–C1 3.138 → 3.017", "Al7–O2 2.165 → 2.073", "Al2–C1 3.113 → 3.035"], "shortest_distances_between_a_vacancy's_neighbours_Å": ["Al–Al 2.88 → 2.86 (2.65 in the perfect crystal)", "Al–C 2.98 → 2.82 (3.22 in the perfect crystal)", "Al–Al 3.01 → 2.96 (2.79 in the perfect crystal)", "Al–C 3.11 → 3.03 (2.79 in the perfect crystal)", "Al–C 3.14 → 3.02 (3.50 in the perfect crystal)", "Al–Al 3.81 → 3.76 (3.50 in the perfect crystal)"], "columns": "atom | place at x = 0, in Å from the defect's middle | move to x = 1, in Å | moments at x = 0 and 1, in μB | Bader charges likewise", "nearest_atoms": ["C1 | -0.46 0.68 0.02 | 0.04 -0.10 0.05 | 0.00 0.69 | 1.18 0.40", "O1 | -1.77 0.73 0.04 | -0.11 -0.10 0.01 | 0.00 0.08 | -1.45 -1.46", "O2 | 0.13 1.88 0.07 | 0.01 0.07 -0.01 | 0.00 0.08 | -1.46 -1.45", "Al1 | -0.56 -2.15 0.93 | 0.01 0.05 -0.01 | 0.00 -0.01 | 2.56 2.55", "Al2 | 1.95 -0.60 -1.48 | -0.03 0.02 0.01 | 0.00 0.00 | 2.58 2.57", "Al3 | 2.02 -0.68 1.40 | -0.02 0.02 -0.01 | 0.00 0.00 | 2.57 2.57", "O3 | 2.54 -1.87 -0.01 | 0.00 0.00 0.00 | 0.00 0.00 | -1.73 -1.73", "Al4 | -2.77 -0.71 -1.44 | 0.05 0.06 0.05 | 0.00 0.01 | 2.59 2.59", "Al5 | -0.55 3.41 -1.43 | 0.03 -0.08 0.05 | 0.00 0.01 | 2.59 2.59", "Al6 | -2.87 -0.73 1.36 | 0.02 0.04 -0.02 | 0.00 0.01 | 2.58 2.58", "Al7 | -0.51 3.50 1.36 | 0.01 -0.05 -0.02 | 0.00 0.01 | 2.58 2.58"]}, "curves_in_HSE06": {"columns": "x | Q in u½Å | the cell's energy in eV above its own minimum, of C_Al–v_O(+1) | of C_Al–v_O(0). Brackets mark a point that the curve leaves out, as one charge's electrons are changing their state there or before it, and a dash one that wasn't obtained.", "points": ["-1.21 | -1.75 | 2.625 | –", "-0.91 | -1.32 | 1.421 | –", "-0.62 | -0.90 | 0.619 | (3.083)", "-0.32 | -0.46 | 0.156 | 2.104", "0.00 | 0.00 | 0.000 | 1.180", "0.25 | 0.36 | 0.088 | 0.650", "0.50 | 0.72 | 0.338 | 0.284", "0.75 | 1.09 | 0.735 | 0.070", "1.00 | 1.45 | 1.262 | 0.000", "1.35 | 1.96 | 2.207 | 0.135", "1.75 | 2.53 | 3.505 | 0.597", "2.14 | 3.11 | 5.064 | 1.402", "2.56 | 3.71 | 6.921 | 2.608"]}, "host_crystal": {"primitive_cell_Å": ["-4.7596 0.0000 0.0000", "2.3798 -4.1219 0.0000", "-2.3798 1.3740 4.3321"], "supercell_matrix": [[-2, -3, -1], [0, 2, -1], [3, 0, -1]], "nearest_image_Å": 12.7, "means_over_directions_in_r²SCAN": {"optical_permittivity": 3.1, "static_permittivity": 10.1, "mean_longitudinal_optical_phonon_meV": 108}, "masses_of_one_band_and_valley_in_HSE06": {"electron": {"density_of_states": 0.38, "harmonic_mean": 0.38}, "hole": {"density_of_states": 2.1, "harmonic_mean": 0.9}}}, "notes_on_the_results": {"notes_with_values_in_HSE06_unless_they_name_another_method": ["This C_Al–v_O(0) lies 0.10 eV above the lowest that was found at that charge, and so is metastable. The level between the two charges' lowest states is at 4.69 eV from the valence band's edge.", "C_Al–v_O(0) is never the lowest charge (a negative U), by at least 0.12 eV: +1 and -1 are equal at 4.57 eV from the valence band's edge."]}, "run_times": ["HSE06 relaxation and search for lower electronic states in our DFT code, 4 runs (189 atoms): 19 to 30 s each on one H100.", "HSE06 in our DFT code: both charges' relaxations, the points of both curves, and the searches for lower electronic states (189 atoms): 174 s on one H100.", "HSE06 relaxation of the perfect supercell, and band edges in the primitive cell, in our DFT code (190 atoms): 22 s on one H200.", "HSE06 electron–phonon couplings with the band edges in our DFT code (189 atoms): 103 s on one H100.", "DD-r²SCAN in our DFT code: both charges' relaxations, the points of both curves, and the searches for lower electronic states (189 atoms): 180 s on one H100.", "DD-r²SCAN relaxation of the perfect supercell, and band edges in the primitive cell, in our DFT code (190 atoms): 14 s on one H200.", "HISS in our DFT code: both charges' relaxations, the points of both curves, and the searches for lower electronic states (189 atoms): 171 s on one H100.", "HISS relaxation of the perfect supercell, and band edges in the primitive cell, in our DFT code (190 atoms): 28 s on one H200.", "r²SCAN in our DFT code: both charges' relaxations, the points of both curves, and the searches for lower electronic states (189 atoms): 618 s on 32 vCPUs (AMD EPYC 9755).", "r²SCAN relaxation of the perfect supercell, and band edges in the primitive cell, in our DFT code (190 atoms): 12 s on 32 vCPUs (AMD EPYC)."]}